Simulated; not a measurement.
{"series": "The resistance that guests add to the Σ11 (113)[1-10] symmetric tilt boundary of Ir (fcc)", "what_changes": "the guest", "about": "These values are gathered from the members' own records, and the series may have further members that aren't given here. A pair of members is compared in the methods that have both. The methods disagree on it if two put it in opposite orders, each by more than any stated margin, and it's otherwise too close to tell if one is within that margin. Signs are counted likewise. A percentage is null where the mean size is within the margin. Agreement between methods doesn't show that they're right.", "quantities": [{"quantity": "the added specific resistance at 1.17 guests per nm², in fΩ m²", "methods_and_checks": [{"for": ["Ag", "Al", "B", "C", "Cl", "Cu", "F", "H", "Mg", "Mo", "N", "P", "Ru", "S", "Sc", "Si", "Sn", "Ta", "Ti", "W", "Zn"], "about": "Landauer transmission from plane-wave DFT, in r²SCAN, PBEsol, LAK (the meta-GGA of Lebeda, Aschebrock and Kümmel) and PBEsol+SOC (with spin–orbit coupling), across one flat, ordered boundary that r²SCAN relaxed from potentials' proposals. The resistance leaves out the perfect crystals' ballistic one. We found no usable measurement of what a known amount of an impurity adds to a boundary's resistance. On elemental metals' clean boundaries this method missed its lab check, as in earlier studies, since real polycrystals resisted up to several times as much. The guests are an ordered array, relaxed from the lowest site that a dilute search found."}, {"for": ["Co", "Mn"], "about": "The resistance leaves out the perfect crystals' ballistic one. We found no usable measurement of what a known amount of an impurity adds to a boundary's resistance. On elemental metals' clean boundaries this method missed its lab check, as in earlier studies, since real polycrystals resisted up to several times as much. The guests are an ordered array, relaxed from the lowest site that a dilute search found."}, {"for": ["O"], "about": "Landauer transmission from plane-wave DFT, in r²SCAN, PBEsol and LAK (the meta-GGA of Lebeda, Aschebrock and Kümmel), across one flat, ordered boundary that r²SCAN relaxed from potentials' proposals. The resistance leaves out the perfect crystals' ballistic one. We found no usable measurement of what a known amount of an impurity adds to a boundary's resistance. On elemental metals' clean boundaries this method missed its lab check, as in earlier studies, since real polycrystals resisted up to several times as much. The guests are an ordered array, relaxed from the lowest site that a dilute search found."}], "members": [{"member": "Ag", "note": "The clean boundary has 0.284 fΩ m² in r²SCAN. In r²SCAN and PBEsol and LAK and PBEsol+SOC this cell or the clean one lacks the second, refined self-consistent run, so their difference is less sure.", "r²SCAN": 0.067, "PBEsol": 0.065, "LAK": 0.071, "PBEsol+SOC": 0.06}, {"member": "Al", "note": "The clean boundary has 0.284 fΩ m² in r²SCAN. In r²SCAN and PBEsol and LAK and PBEsol+SOC this cell or the clean one lacks the second, refined self-consistent run, so their difference is less sure.", "r²SCAN": 0.074, "PBEsol": 0.073, "LAK": 0.076, "PBEsol+SOC": 0.072}, {"member": "B", "note": "The clean boundary has 0.284 fΩ m² in r²SCAN. In r²SCAN and PBEsol and LAK and PBEsol+SOC this cell or the clean one lacks the second, refined self-consistent run, so their difference is less sure.", "r²SCAN": 0.001, "PBEsol": 0.002, "LAK": -0.001, "PBEsol+SOC": 0.002}, {"member": "C", "note": "The clean boundary has 0.286 fΩ m² in r²SCAN. In r²SCAN and PBEsol and LAK this cell or the clean one lacks the second, refined self-consistent run, so their difference is less sure. In PBEsol+SOC: the program didn't reach its target for the k-points.", "r²SCAN": 0.021, "PBEsol": 0.021, "LAK": 0.02, "PBEsol+SOC": 0.021}, {"member": "Cl", "note": "The clean boundary has 0.284 fΩ m² in r²SCAN. In r²SCAN and PBEsol and LAK and PBEsol+SOC this cell or the clean one lacks the second, refined self-consistent run, so their difference is less sure.", "r²SCAN": 0.065, "PBEsol": 0.064, "LAK": 0.067, "PBEsol+SOC": 0.061}, {"member": "Co", "r²SCAN": 0.044, "PBEsol": 0.027, "LDA": 0.022}, {"member": "Cu", "note": "The clean boundary has 0.284 fΩ m² in r²SCAN. In r²SCAN and PBEsol and LAK and PBEsol+SOC this cell or the clean one lacks the second, refined self-consistent run, so their difference is less sure.", "r²SCAN": 0.063, "PBEsol": 0.062, "LAK": 0.066, "PBEsol+SOC": 0.06}, {"member": "F", "note": "The clean boundary has 0.286 fΩ m² in r²SCAN. In PBEsol+SOC: the program didn't reach its target for the k-points.", "r²SCAN": 0.08, "PBEsol": 0.078, "LAK": 0.084, "PBEsol+SOC": 0.073}, {"member": "H", "note": "The clean boundary has 0.284 fΩ m² in r²SCAN. In r²SCAN and PBEsol and LAK and PBEsol+SOC this cell or the clean one lacks the second, refined self-consistent run, so their difference is less sure.", "r²SCAN": 0.003, "PBEsol": 0.004, "LAK": 0.003, "PBEsol+SOC": 0.006}, {"member": "Mg", "note": "The clean boundary has 0.284 fΩ m² in r²SCAN. In r²SCAN and PBEsol and LAK and PBEsol+SOC this cell or the clean one lacks the second, refined self-consistent run, so their difference is less sure.", "r²SCAN": 0.095, "PBEsol": 0.093, "LAK": 0.097, "PBEsol+SOC": 0.087}, {"member": "Mn", "r²SCAN": 0.053, "PBEsol": 0.038, "LDA": 0.034}, {"member": "Mo", "note": "The clean boundary has 0.284 fΩ m² in r²SCAN. In r²SCAN the guest hardly binds to this boundary, if at all, so it wouldn't gather there. Its site lies 2.3 Å from the plane. In r²SCAN and PBEsol and LAK and PBEsol+SOC this cell or the clean one lacks the second, refined self-consistent run, so their difference is less sure.", "r²SCAN": 0.06, "PBEsol": 0.057, "LAK": 0.064, "PBEsol+SOC": 0.061}, {"member": "N", "note": "The clean boundary has 0.284 fΩ m² in r²SCAN. In r²SCAN and PBEsol and LAK and PBEsol+SOC this cell or the clean one lacks the second, refined self-consistent run, so their difference is less sure.", "r²SCAN": 0.036, "PBEsol": 0.037, "LAK": 0.035, "PBEsol+SOC": 0.033}, {"member": "O", "note": "The clean boundary has 0.286 fΩ m² in r²SCAN. In r²SCAN and PBEsol and LAK this cell or the clean one lacks the second, refined self-consistent run, so their difference is less sure.", "r²SCAN": 0.075, "PBEsol": 0.074, "LAK": 0.077}, {"member": "P", "note": "The clean boundary has 0.284 fΩ m² in r²SCAN. In r²SCAN and PBEsol and LAK and PBEsol+SOC this cell or the clean one lacks the second, refined self-consistent run, so their difference is less sure.", "r²SCAN": 0.076, "PBEsol": 0.074, "LAK": 0.078, "PBEsol+SOC": 0.071}, {"member": "Ru", "note": "The clean boundary has 0.284 fΩ m² in r²SCAN. In r²SCAN the guest hardly binds to this boundary, if at all, so it wouldn't gather there. Its site lies 3.5 Å from the plane, inside a grain. In r²SCAN and PBEsol and LAK and PBEsol+SOC this cell or the clean one lacks the second, refined self-consistent run, so their difference is less sure.", "r²SCAN": 0.007, "PBEsol": 0.007, "LAK": 0.006, "PBEsol+SOC": 0.01}, {"member": "S", "note": "The clean boundary has 0.284 fΩ m² in r²SCAN. In r²SCAN and PBEsol and LAK and PBEsol+SOC this cell or the clean one lacks the second, refined self-consistent run, so their difference is less sure.", "r²SCAN": 0.059, "PBEsol": 0.058, "LAK": 0.06, "PBEsol+SOC": 0.054}, {"member": "Sc", "note": "The clean boundary has 0.284 fΩ m² in r²SCAN. In r²SCAN and PBEsol and LAK and PBEsol+SOC this cell or the clean one lacks the second, refined self-consistent run, so their difference is less sure.", "r²SCAN": 0.094, "PBEsol": 0.093, "LAK": 0.097, "PBEsol+SOC": 0.088}, {"member": "Si", "note": "The clean boundary has 0.284 fΩ m² in r²SCAN. In r²SCAN and PBEsol and LAK and PBEsol+SOC this cell or the clean one lacks the second, refined self-consistent run, so their difference is less sure.", "r²SCAN": 0.074, "PBEsol": 0.074, "LAK": 0.077, "PBEsol+SOC": 0.072}, {"member": "Sn", "note": "The clean boundary has 0.284 fΩ m² in r²SCAN. In r²SCAN and PBEsol and LAK and PBEsol+SOC this cell or the clean one lacks the second, refined self-consistent run, so their difference is less sure.", "r²SCAN": 0.069, "PBEsol": 0.068, "LAK": 0.071, "PBEsol+SOC": 0.067}, {"member": "Ta", "note": "The clean boundary has 0.284 fΩ m² in r²SCAN. In r²SCAN and PBEsol and LAK and PBEsol+SOC this cell or the clean one lacks the second, refined self-consistent run, so their difference is less sure.", "r²SCAN": 0.074, "PBEsol": 0.072, "LAK": 0.079, "PBEsol+SOC": 0.069}, {"member": "Ti", "note": "The clean boundary has 0.284 fΩ m² in r²SCAN. In r²SCAN the guest hardly binds to this boundary, if at all, so it wouldn't gather there. Its site lies 2.3 Å from the plane. In r²SCAN and PBEsol and LAK and PBEsol+SOC this cell or the clean one lacks the second, refined self-consistent run, so their difference is less sure.", "r²SCAN": 0.084, "PBEsol": 0.081, "LAK": 0.089, "PBEsol+SOC": 0.086}, {"member": "W", "note": "The clean boundary has 0.284 fΩ m² in r²SCAN. In r²SCAN and PBEsol and LAK and PBEsol+SOC this cell or the clean one lacks the second, refined self-consistent run, so their difference is less sure.", "r²SCAN": 0.066, "PBEsol": 0.063, "LAK": 0.072, "PBEsol+SOC": 0.068}, {"member": "Zn", "note": "The clean boundary has 0.284 fΩ m² in r²SCAN. In r²SCAN and PBEsol and LAK and PBEsol+SOC this cell or the clean one lacks the second, refined self-consistent run, so their difference is less sure.", "r²SCAN": 0.073, "PBEsol": 0.073, "LAK": 0.076, "PBEsol+SOC": 0.071}], "agreement": {"margin": 0.0086, "PBEsol against r²SCAN": {"on_each_member's_sign": {"agree": 21, "disagree": 0, "too_close_to_tell": 3}, "on_each_pair's_order": {"agree": 204, "disagree": 0, "too_close_to_tell": 72}, "mean_difference": -0.00229, "mean_absolute_difference_as_percent_of_the_mean_size": 4.3, "mean_absolute_difference_in_changes_between_members_as_percent_of_their_mean_size": 12.3}, "LAK against r²SCAN": {"on_each_member's_sign": {"agree": 19, "disagree": 0, "too_close_to_tell": 3}, "on_each_pair's_order": {"agree": 163, "disagree": 0, "too_close_to_tell": 68}, "mean_difference": 0.00218, "mean_absolute_difference_as_percent_of_the_mean_size": 4.4, "mean_absolute_difference_in_changes_between_members_as_percent_of_their_mean_size": 8.3}, "PBEsol+SOC against r²SCAN": {"on_each_member's_sign": {"agree": 18, "disagree": 0, "too_close_to_tell": 3}, "on_each_pair's_order": {"agree": 148, "disagree": 0, "too_close_to_tell": 62}, "mean_difference": -0.00233, "mean_absolute_difference_as_percent_of_the_mean_size": 5.9, "mean_absolute_difference_in_changes_between_members_as_percent_of_their_mean_size": 13.2}, "LDA against r²SCAN": {"on_each_member's_sign": {"agree": 2, "disagree": 0}, "on_each_pair's_order": {"agree": 1, "disagree": 0}, "mean_difference": -0.0205, "mean_absolute_difference_as_percent_of_the_mean_size": 42.3, "mean_absolute_difference_in_changes_between_members_as_percent_of_their_mean_size": 33.3}}}, {"quantity": "the added specific resistance at 2.72 guests per nm², in fΩ m²", "methods_and_checks": [{"for": ["Ag", "Al", "B", "C", "Cl", "Cu", "F", "H", "Mg", "Mo", "N", "O", "P", "Ru", "S", "Sc", "Si", "Sn", "Ta", "Ti", "W", "Zn"], "about": "Landauer transmission from plane-wave DFT, in r²SCAN, PBEsol, LAK (the meta-GGA of Lebeda, Aschebrock and Kümmel) and PBEsol+SOC (with spin–orbit coupling), across one flat, ordered boundary that r²SCAN relaxed from potentials' proposals. The resistance leaves out the perfect crystals' ballistic one. We found no usable measurement of what a known amount of an impurity adds to a boundary's resistance. On elemental metals' clean boundaries this method missed its lab check, as in earlier studies, since real polycrystals resisted up to several times as much. The guests are an ordered array, relaxed from the lowest site that a dilute search found."}, {"for": ["Co", "Mn"], "about": "The resistance leaves out the perfect crystals' ballistic one. We found no usable measurement of what a known amount of an impurity adds to a boundary's resistance. On elemental metals' clean boundaries this method missed its lab check, as in earlier studies, since real polycrystals resisted up to several times as much. The guests are an ordered array, relaxed from the lowest site that a dilute search found."}], "members": [{"member": "Ag", "note": "The clean boundary has 0.284 fΩ m² in r²SCAN. In r²SCAN and PBEsol and LAK and PBEsol+SOC this cell or the clean one lacks the second, refined self-consistent run, so their difference is less sure.", "r²SCAN": 0.203, "PBEsol": 0.19, "LAK": 0.221, "PBEsol+SOC": 0.171}, {"member": "Al", "note": "The clean boundary has 0.284 fΩ m² in r²SCAN. In r²SCAN and PBEsol and LAK and PBEsol+SOC this cell or the clean one lacks the second, refined self-consistent run, so their difference is less sure.", "r²SCAN": 0.193, "PBEsol": 0.191, "LAK": 0.199, "PBEsol+SOC": 0.186}, {"member": "B", "note": "The clean boundary has 0.284 fΩ m² in r²SCAN. In r²SCAN and PBEsol and LAK and PBEsol+SOC this cell or the clean one lacks the second, refined self-consistent run, so their difference is less sure.", "r²SCAN": 0.005, "PBEsol": 0.006, "LAK": 0.003, "PBEsol+SOC": 0.006}, {"member": "C", "note": "The clean boundary has 0.286 fΩ m² in r²SCAN. In PBEsol+SOC this cell or the clean one lacks the second, refined self-consistent run, so their difference is less sure.", "r²SCAN": 0.062, "PBEsol": 0.062, "LAK": 0.062, "PBEsol+SOC": 0.06}, {"member": "Cl", "note": "The clean boundary has 0.284 fΩ m² in r²SCAN. In r²SCAN and PBEsol and LAK and PBEsol+SOC this cell or the clean one lacks the second, refined self-consistent run, so their difference is less sure.", "r²SCAN": 0.163, "PBEsol": 0.158, "LAK": 0.169, "PBEsol+SOC": 0.145}, {"member": "Co", "r²SCAN": 0.098, "PBEsol": 0.05, "LDA": 0.039}, {"member": "Cu", "note": "The clean boundary has 0.284 fΩ m² in r²SCAN. In r²SCAN and PBEsol and LAK and PBEsol+SOC this cell or the clean one lacks the second, refined self-consistent run, so their difference is less sure.", "r²SCAN": 0.143, "PBEsol": 0.14, "LAK": 0.15, "PBEsol+SOC": 0.128}, {"member": "F", "note": "The clean boundary has 0.286 fΩ m² in r²SCAN. In PBEsol+SOC this cell or the clean one lacks the second, refined self-consistent run, so their difference is less sure.", "r²SCAN": 0.19, "PBEsol": 0.183, "LAK": 0.199, "PBEsol+SOC": 0.172}, {"member": "H", "note": "The clean boundary has 0.284 fΩ m² in r²SCAN. In r²SCAN and PBEsol and LAK and PBEsol+SOC this cell or the clean one lacks the second, refined self-consistent run, so their difference is less sure.", "r²SCAN": 0.005, "PBEsol": 0.005, "LAK": 0.005, "PBEsol+SOC": 0.008}, {"member": "Mg", "note": "The clean boundary has 0.284 fΩ m² in r²SCAN. In r²SCAN and PBEsol and LAK and PBEsol+SOC this cell or the clean one lacks the second, refined self-consistent run, so their difference is less sure.", "r²SCAN": 0.323, "PBEsol": 0.313, "LAK": 0.34, "PBEsol+SOC": 0.295}, {"member": "Mn", "r²SCAN": 0.121, "PBEsol": 0.085, "LDA": 0.076}, {"member": "Mo", "note": "The clean boundary has 0.284 fΩ m² in r²SCAN. In r²SCAN the guest hardly binds to this boundary, if at all, so it wouldn't gather there. Its site lies 2.3 Å from the plane. In r²SCAN and PBEsol and LAK and PBEsol+SOC this cell or the clean one lacks the second, refined self-consistent run, so their difference is less sure.", "r²SCAN": 0.117, "PBEsol": 0.11, "LAK": 0.125, "PBEsol+SOC": 0.117}, {"member": "N", "note": "The clean boundary has 0.284 fΩ m² in r²SCAN. In r²SCAN and PBEsol and LAK and PBEsol+SOC this cell or the clean one lacks the second, refined self-consistent run, so their difference is less sure.", "r²SCAN": 0.081, "PBEsol": 0.08, "LAK": 0.084, "PBEsol+SOC": 0.068}, {"member": "O", "note": "The clean boundary has 0.286 fΩ m² in r²SCAN. In PBEsol+SOC this cell or the clean one lacks the second, refined self-consistent run, so their difference is less sure.", "r²SCAN": 0.181, "PBEsol": 0.178, "LAK": 0.189, "PBEsol+SOC": 0.163}, {"member": "P", "note": "The clean boundary has 0.284 fΩ m² in r²SCAN. From its start at the searched site the grains slid by 0.0 Å, and neighbours' distances changed by up to 0.7 Å. So the boundary has changed its form, and the added resistance includes that. In r²SCAN and PBEsol and LAK and PBEsol+SOC this cell or the clean one lacks the second, refined self-consistent run, so their difference is less sure.", "r²SCAN": 0.188, "PBEsol": 0.185, "LAK": 0.194, "PBEsol+SOC": 0.179}, {"member": "Ru", "note": "The clean boundary has 0.284 fΩ m² in r²SCAN. In r²SCAN the guest hardly binds to this boundary, if at all, so it wouldn't gather there. Its site lies 3.5 Å from the plane, inside a grain. In r²SCAN and PBEsol and LAK and PBEsol+SOC this cell or the clean one lacks the second, refined self-consistent run, so their difference is less sure.", "r²SCAN": 0.015, "PBEsol": 0.016, "LAK": 0.014, "PBEsol+SOC": 0.02}, {"member": "S", "note": "The clean boundary has 0.284 fΩ m² in r²SCAN. In r²SCAN and PBEsol and LAK and PBEsol+SOC this cell or the clean one lacks the second, refined self-consistent run, so their difference is less sure.", "r²SCAN": 0.15, "PBEsol": 0.149, "LAK": 0.153, "PBEsol+SOC": 0.136}, {"member": "Sc", "note": "The clean boundary has 0.284 fΩ m² in r²SCAN. In r²SCAN and PBEsol and LAK and PBEsol+SOC this cell or the clean one lacks the second, refined self-consistent run, so their difference is less sure.", "r²SCAN": 0.256, "PBEsol": 0.252, "LAK": 0.267, "PBEsol+SOC": 0.252}, {"member": "Si", "note": "The clean boundary has 0.284 fΩ m² in r²SCAN. In r²SCAN and PBEsol and LAK and PBEsol+SOC this cell or the clean one lacks the second, refined self-consistent run, so their difference is less sure.", "r²SCAN": 0.188, "PBEsol": 0.186, "LAK": 0.195, "PBEsol+SOC": 0.181}, {"member": "Sn", "note": "The clean boundary has 0.284 fΩ m² in r²SCAN. In r²SCAN and PBEsol and LAK and PBEsol+SOC this cell or the clean one lacks the second, refined self-consistent run, so their difference is less sure.", "r²SCAN": 0.175, "PBEsol": 0.173, "LAK": 0.18, "PBEsol+SOC": 0.166}, {"member": "Ta", "note": "The clean boundary has 0.284 fΩ m² in r²SCAN. In r²SCAN and PBEsol and LAK and PBEsol+SOC this cell or the clean one lacks the second, refined self-consistent run, so their difference is less sure.", "r²SCAN": 0.15, "PBEsol": 0.147, "LAK": 0.158, "PBEsol+SOC": 0.154}, {"member": "Ti", "note": "The clean boundary has 0.284 fΩ m² in r²SCAN. In r²SCAN the guest hardly binds to this boundary, if at all, so it wouldn't gather there. Its site lies 2.3 Å from the plane. In r²SCAN and PBEsol and LAK and PBEsol+SOC this cell or the clean one lacks the second, refined self-consistent run, so their difference is less sure.", "r²SCAN": 0.183, "PBEsol": 0.176, "LAK": 0.193, "PBEsol+SOC": 0.184}, {"member": "W", "note": "The clean boundary has 0.284 fΩ m² in r²SCAN. In r²SCAN and PBEsol and LAK and PBEsol+SOC this cell or the clean one lacks the second, refined self-consistent run, so their difference is less sure.", "r²SCAN": 0.131, "PBEsol": 0.123, "LAK": 0.141, "PBEsol+SOC": 0.131}, {"member": "Zn", "note": "The clean boundary has 0.284 fΩ m² in r²SCAN. In r²SCAN and PBEsol and LAK and PBEsol+SOC this cell or the clean one lacks the second, refined self-consistent run, so their difference is less sure.", "r²SCAN": 0.187, "PBEsol": 0.184, "LAK": 0.194, "PBEsol+SOC": 0.171}], "agreement": {"margin": 0.0086, "PBEsol against r²SCAN": {"on_each_member's_sign": {"agree": 22, "disagree": 0, "too_close_to_tell": 2}, "on_each_pair's_order": {"agree": 242, "disagree": 2, "too_close_to_tell": 32}, "mean_difference": -0.00692, "mean_absolute_difference_as_percent_of_the_mean_size": 4.8, "mean_absolute_difference_in_changes_between_members_as_percent_of_their_mean_size": 11.3}, "LAK against r²SCAN": {"on_each_member's_sign": {"agree": 20, "disagree": 0, "too_close_to_tell": 2}, "on_each_pair's_order": {"agree": 206, "disagree": 0, "too_close_to_tell": 25}, "mean_difference": 0.00664, "mean_absolute_difference_as_percent_of_the_mean_size": 4.6, "mean_absolute_difference_in_changes_between_members_as_percent_of_their_mean_size": 6.6}, "PBEsol+SOC against r²SCAN": {"on_each_member's_sign": {"agree": 20, "disagree": 0, "too_close_to_tell": 2}, "on_each_pair's_order": {"agree": 192, "disagree": 4, "too_close_to_tell": 35}, "mean_difference": -0.00891, "mean_absolute_difference_as_percent_of_the_mean_size": 6.8, "mean_absolute_difference_in_changes_between_members_as_percent_of_their_mean_size": 13.7}, "LDA against r²SCAN": {"on_each_member's_sign": {"agree": 2, "disagree": 0}, "on_each_pair's_order": {"agree": 1, "disagree": 0}, "mean_difference": -0.052, "mean_absolute_difference_as_percent_of_the_mean_size": 47.5, "mean_absolute_difference_in_changes_between_members_as_percent_of_their_mean_size": 60.9}}}, {"quantity": "the added specific resistance at 8.16 guests per nm², in fΩ m²", "methods_and_checks": [{"for": ["Ag", "Al", "B", "C", "Cl", "Cu", "F", "H", "Mg", "Mo", "N", "O", "P", "Ru", "S", "Sc", "Si", "Sn", "Ta", "Ti", "W", "Zn"], "about": "Landauer transmission from plane-wave DFT, in r²SCAN, PBEsol, LAK (the meta-GGA of Lebeda, Aschebrock and Kümmel) and PBEsol+SOC (with spin–orbit coupling), across one flat, ordered boundary that r²SCAN relaxed from potentials' proposals. The resistance leaves out the perfect crystals' ballistic one. We found no usable measurement of what a known amount of an impurity adds to a boundary's resistance. On elemental metals' clean boundaries this method missed its lab check, as in earlier studies, since real polycrystals resisted up to several times as much. The guests are an ordered array, relaxed from the lowest site that a dilute search found."}, {"for": ["Co", "Mn"], "about": "The resistance leaves out the perfect crystals' ballistic one. We found no usable measurement of what a known amount of an impurity adds to a boundary's resistance. On elemental metals' clean boundaries this method missed its lab check, as in earlier studies, since real polycrystals resisted up to several times as much. The guests are an ordered array, relaxed from the lowest site that a dilute search found."}], "members": [{"member": "Ag", "note": "The clean boundary has 0.284 fΩ m² in r²SCAN. In r²SCAN and PBEsol and LAK and PBEsol+SOC this cell or the clean one lacks the second, refined self-consistent run, so their difference is less sure.", "r²SCAN": 0.528, "PBEsol": 0.503, "LAK": 0.577, "PBEsol+SOC": 0.48}, {"member": "Al", "note": "The clean boundary has 0.284 fΩ m² in r²SCAN. In r²SCAN and PBEsol and LAK and PBEsol+SOC this cell or the clean one lacks the second, refined self-consistent run, so their difference is less sure. In the transmission's longer slab r²SCAN leaves a force of 0.11 eV/Å on a relaxed atom.", "r²SCAN": 0.568, "PBEsol": 0.545, "LAK": 0.602, "PBEsol+SOC": 0.517}, {"member": "B", "note": "The clean boundary has 0.284 fΩ m² in r²SCAN. In r²SCAN and PBEsol and LAK and PBEsol+SOC this cell or the clean one lacks the second, refined self-consistent run, so their difference is less sure.", "r²SCAN": 0.149, "PBEsol": 0.145, "LAK": 0.152, "PBEsol+SOC": 0.15}, {"member": "C", "note": "The clean boundary has 0.286 fΩ m² in r²SCAN.", "r²SCAN": 0.385, "PBEsol": 0.379, "LAK": 0.392, "PBEsol+SOC": 0.363}, {"member": "Cl", "note": "The clean boundary has 0.284 fΩ m² in r²SCAN. From its start at the searched site the grains slid by 1.4 Å, and neighbours' distances changed by up to 2.3 Å. So the boundary has changed its form, and the added resistance includes that. The guests push the grains 1.7 Å further apart, so they may have parted them, and no method here has dispersion. In r²SCAN and PBEsol and LAK and PBEsol+SOC this cell or the clean one lacks the second, refined self-consistent run, so their difference is less sure. In the transmission's longer slab r²SCAN leaves a force of 0.11 eV/Å on a relaxed atom.", "r²SCAN": 0.931, "PBEsol": 0.86, "LAK": 1.01, "PBEsol+SOC": 0.838}, {"member": "Co", "r²SCAN": 0.213, "PBEsol": 0.127, "LDA": 0.109}, {"member": "Cu", "note": "The clean boundary has 0.284 fΩ m² in r²SCAN. In r²SCAN and PBEsol and LAK and PBEsol+SOC this cell or the clean one lacks the second, refined self-consistent run, so their difference is less sure.", "r²SCAN": 0.259, "PBEsol": 0.255, "LAK": 0.268, "PBEsol+SOC": 0.257}, {"member": "F", "note": "The clean boundary has 0.286 fΩ m² in r²SCAN. From its start at the searched site the grains slid by 1.3 Å, and neighbours' distances changed by up to 1.1 Å. So the boundary has changed its form, and the added resistance includes that. In the transmission's longer slab r²SCAN leaves a force of 0.10 eV/Å on a relaxed atom.", "r²SCAN": 0.592, "PBEsol": 0.521, "LAK": 0.669, "PBEsol+SOC": 0.499}, {"member": "H", "note": "The clean boundary has 0.284 fΩ m² in r²SCAN. In r²SCAN and PBEsol and LAK and PBEsol+SOC this cell or the clean one lacks the second, refined self-consistent run, so their difference is less sure.", "r²SCAN": 0.024, "PBEsol": 0.025, "LAK": 0.023, "PBEsol+SOC": 0.029}, {"member": "Mg", "note": "The clean boundary has 0.284 fΩ m² in r²SCAN. In r²SCAN and PBEsol and LAK and PBEsol+SOC this cell or the clean one lacks the second, refined self-consistent run, so their difference is less sure.", "r²SCAN": 0.655, "PBEsol": 0.627, "LAK": 0.679, "PBEsol+SOC": 0.614}, {"member": "Mn", "r²SCAN": 0.361, "PBEsol": 0.246, "LDA": 0.204}, {"member": "Mo", "note": "The clean boundary has 0.284 fΩ m² in r²SCAN. In r²SCAN the guest hardly binds to this boundary, if at all, so it wouldn't gather there. Its site lies 2.3 Å from the plane. In r²SCAN and PBEsol and LAK and PBEsol+SOC this cell or the clean one lacks the second, refined self-consistent run, so their difference is less sure.", "r²SCAN": 0.455, "PBEsol": 0.422, "LAK": 0.492, "PBEsol+SOC": 0.429}, {"member": "N", "note": "The clean boundary has 0.284 fΩ m² in r²SCAN. In r²SCAN and PBEsol and LAK and PBEsol+SOC this cell or the clean one lacks the second, refined self-consistent run, so their difference is less sure.", "r²SCAN": 0.243, "PBEsol": 0.23, "LAK": 0.258, "PBEsol+SOC": 0.217}, {"member": "O", "note": "The clean boundary has 0.286 fΩ m² in r²SCAN. From its start at the searched site the grains slid by 1.7 Å, and neighbours' distances changed by up to 1.6 Å. So the boundary has changed its form, and the added resistance includes that. In the transmission's longer slab r²SCAN leaves a force of 0.11 eV/Å on a relaxed atom.", "r²SCAN": 0.561, "PBEsol": 0.521, "LAK": 0.604, "PBEsol+SOC": 0.514}, {"member": "P", "note": "The clean boundary has 0.284 fΩ m² in r²SCAN. From its start at the searched site the grains slid by 0.7 Å, and neighbours' distances changed by up to 0.7 Å. So the boundary has changed its form, and the added resistance includes that. In r²SCAN and PBEsol and LAK and PBEsol+SOC this cell or the clean one lacks the second, refined self-consistent run, so their difference is less sure.", "r²SCAN": 0.374, "PBEsol": 0.365, "LAK": 0.39, "PBEsol+SOC": 0.351}, {"member": "Ru", "note": "The clean boundary has 0.284 fΩ m² in r²SCAN. In r²SCAN the guest hardly binds to this boundary, if at all, so it wouldn't gather there. Its site lies 3.5 Å from the plane, inside a grain. In r²SCAN and PBEsol and LAK and PBEsol+SOC this cell or the clean one lacks the second, refined self-consistent run, so their difference is less sure.", "r²SCAN": 0.048, "PBEsol": 0.048, "LAK": 0.046, "PBEsol+SOC": 0.055}, {"member": "S", "note": "The clean boundary has 0.284 fΩ m² in r²SCAN. In r²SCAN and PBEsol and LAK and PBEsol+SOC this cell or the clean one lacks the second, refined self-consistent run, so their difference is less sure. In the transmission's longer slab r²SCAN leaves a force of 0.10 eV/Å on a relaxed atom.", "r²SCAN": 0.525, "PBEsol": 0.508, "LAK": 0.547, "PBEsol+SOC": 0.463}, {"member": "Sc", "note": "The clean boundary has 0.284 fΩ m² in r²SCAN. In r²SCAN and PBEsol and LAK and PBEsol+SOC this cell or the clean one lacks the second, refined self-consistent run, so their difference is less sure.", "r²SCAN": 1.02, "PBEsol": 0.95, "LAK": 1.11, "PBEsol+SOC": 0.92}, {"member": "Si", "note": "The clean boundary has 0.284 fΩ m² in r²SCAN. From its start at the searched site the grains slid by 0.5 Å, and neighbours' distances changed by up to 0.2 Å. So the boundary has changed its form, and the added resistance includes that. In r²SCAN and PBEsol and LAK and PBEsol+SOC this cell or the clean one lacks the second, refined self-consistent run, so their difference is less sure. In the transmission's longer slab r²SCAN leaves a force of 0.10 eV/Å on a relaxed atom.", "r²SCAN": 0.449, "PBEsol": 0.434, "LAK": 0.472, "PBEsol+SOC": 0.42}, {"member": "Sn", "note": "The clean boundary has 0.284 fΩ m² in r²SCAN. In r²SCAN and PBEsol and LAK and PBEsol+SOC this cell or the clean one lacks the second, refined self-consistent run, so their difference is less sure. In the transmission's longer slab r²SCAN leaves a force of 0.11 eV/Å on a relaxed atom.", "r²SCAN": 0.655, "PBEsol": 0.63, "LAK": 0.7, "PBEsol+SOC": 0.601}, {"member": "Ta", "note": "The clean boundary has 0.284 fΩ m² in r²SCAN. In r²SCAN and PBEsol and LAK and PBEsol+SOC this cell or the clean one lacks the second, refined self-consistent run, so their difference is less sure.", "r²SCAN": 0.662, "PBEsol": 0.619, "LAK": 0.725, "PBEsol+SOC": 0.608}, {"member": "Ti", "note": "The clean boundary has 0.284 fΩ m² in r²SCAN. In r²SCAN the guest hardly binds to this boundary, if at all, so it wouldn't gather there. Its site lies 2.3 Å from the plane. In r²SCAN and PBEsol and LAK and PBEsol+SOC this cell or the clean one lacks the second, refined self-consistent run, so their difference is less sure.", "r²SCAN": 0.942, "PBEsol": 0.884, "LAK": 1.02, "PBEsol+SOC": 0.904}, {"member": "W", "note": "The clean boundary has 0.284 fΩ m² in r²SCAN. In r²SCAN and PBEsol and LAK and PBEsol+SOC this cell or the clean one lacks the second, refined self-consistent run, so their difference is less sure.", "r²SCAN": 0.559, "PBEsol": 0.521, "LAK": 0.622, "PBEsol+SOC": 0.533}, {"member": "Zn", "note": "The clean boundary has 0.284 fΩ m² in r²SCAN. In r²SCAN and PBEsol and LAK and PBEsol+SOC this cell or the clean one lacks the second, refined self-consistent run, so their difference is less sure. In the transmission's longer slab r²SCAN leaves a force of 0.10 eV/Å on a relaxed atom.", "r²SCAN": 0.423, "PBEsol": 0.405, "LAK": 0.444, "PBEsol+SOC": 0.383}], "agreement": {"margin": 0.0086, "PBEsol against r²SCAN": {"on_each_member's_sign": {"agree": 24, "disagree": 0}, "on_each_pair's_order": {"agree": 264, "disagree": 3, "too_close_to_tell": 9}, "mean_difference": -0.0338, "mean_absolute_difference_as_percent_of_the_mean_size": 7.0, "mean_absolute_difference_in_changes_between_members_as_percent_of_their_mean_size": 11.3}, "LAK against r²SCAN": {"on_each_member's_sign": {"agree": 22, "disagree": 0}, "on_each_pair's_order": {"agree": 222, "disagree": 1, "too_close_to_tell": 8}, "mean_difference": 0.0361, "mean_absolute_difference_as_percent_of_the_mean_size": 7.3, "mean_absolute_difference_in_changes_between_members_as_percent_of_their_mean_size": 11.0}, "PBEsol+SOC against r²SCAN": {"on_each_member's_sign": {"agree": 22, "disagree": 0}, "on_each_pair's_order": {"agree": 220, "disagree": 4, "too_close_to_tell": 7}, "mean_difference": -0.0392, "mean_absolute_difference_as_percent_of_the_mean_size": 8.1, "mean_absolute_difference_in_changes_between_members_as_percent_of_their_mean_size": 11.4}, "LDA against r²SCAN": {"on_each_member's_sign": {"agree": 2, "disagree": 0}, "on_each_pair's_order": {"agree": 1, "disagree": 0}, "mean_difference": -0.131, "mean_absolute_difference_as_percent_of_the_mean_size": 45.5, "mean_absolute_difference_in_changes_between_members_as_percent_of_their_mean_size": 35.8}}}]}